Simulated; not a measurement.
{"formula": "ScTeS", "space_group": "Cmcm", "property": "phonon-limited electrical resistivity", "method": {"name": "Harmonic phonons and their coupling to the electrons by linear response in r²SCAN, without spin–orbit coupling, and then the Boltzmann equation, whose result our own script scales to the converged plasma energy", "program": "dft", "known_error": "In our tests it gave 0.35 to 1.6 times the measured resistivities of 37 compounds, and typically 0.85 times."}, "notes": ["Te and S are ordered here on sites with like surroundings, over which a real sample may mix them at random. The resistivity is the ordered model's. Scattering by disorder is left out, and can far outweigh the phonons', so the disordered alloy's may be many times higher.", "The mesh of phonons stands for a supercell 12 Å wide. The electrons' smearing of 0.4 eV, with which the phonons were calculated, can hide a weak charge-density wave. For the sums over the Fermi surface, the phonons and their coupling were interpolated onto a much denser mesh.", "The resistivity that is given without an axis is the inverse of the conductivity's mean over directions, the mean free path is a mean too, and the plasma energy a root mean square.", "In our tests on 20 superconductors, λ in r²SCAN was typically 1.5 times the value inferred from experiment."], "caution": "Some of these results are doubtful; see the notes after them.", "values": {"resistivity_300K_microohm_cm": 36, "resistivity_by_axis_300K_microohm_cm": {"a": 190, "b": 160, "c": 14}, "resistivity_rise_300K_percent_per_K": 0.36, "resistivity_77K_microohm_cm": 5.7, "resistivity_of_8nm_wire_along_best_of_three_axes_300K_microohm_cm": 16, "current_weighted_mean_free_path_300K_nm": 7.2, "drude_lifetime_300K_fs": 10, "electronic_thermal_conductivity_by_wiedemann_franz_300K_W_per_m_K": 20, "plasma_energy_eV": 3.6, "plasma_energy_by_axis_eV": {"a": 1.4, "b": 1.5, "c": 5.9}, "root_mean_square_fermi_speed_1e6_m_per_s": 0.71, "states_of_both_spins_at_fermi_level_per_eV_per_atom": 0.25, "electron_phonon_coupling_lambda": 0.32, "transport_electron_phonon_coupling": 0.41, "phonon_energy_below_which_half_of_the_transport_coupling_lies_meV": 15, "phonon_energy_below_which_half_of_the_resistivity_at_77K_lies_meV": 14}, "structure": {"cell": {"a": 3.973, "b": 14.435, "c": 5.215}, "sites": [["Sc", "4c", 0, 0.1925, 0.25], ["Te", "4c", 0, 0.5398, 0.25], ["S", "4c", 0, 0.8059, 0.25]], "relaxed_in": "r²SCAN+rVV10", "starting_structure": "a calculated one from the Alexandria database"}, "ground_state": {"method": "r²SCAN+rVV10", "program": "dft", "energy_above_hull_meV_per_atom": 92, "magnetic_order": "none"}, "notes_on_the_results": {"notes": ["A separate calculation in PBEsol, with spin–orbit coupling, gave 23 μΩ cm at 300 K, so either value may be well off.", "The values aren't for the structure given, but for the one to which it relaxes again in r²SCAN without dispersion forces, where its volume is 1.9% larger.", "In μΩ cm, the resistivity is 1207 times the transport coupling, λ_tr, over the square of the plasma energy in eV, times 0.95 for how fully 300 K excites the phonons, and times 0.99 for the rest: the current favours the states that scatter least, and the bands change within kT of the Fermi level. The rise with temperature and the value at 77 K are by Ziman's formula, which at 77 K lay 10 to 80% above the full Boltzmann equation in our tests.", "The wire is a square one along c, the best of three directions at right angles, whose walls scatter every electron diffusely. Wires in other directions may differ: in our two tests on cubic metals, they gave up to 7% more in NiAl, and about twice as much in ReO₃.", "The mean free path isn't scaled to the converged plasma energy, and its convergence with the mesh for the Fermi surface wasn't checked. With an eighth of the points on the mesh for the Fermi surface, the resistivity comes out within 1%, and the wire's differs by under 1%. The full mesh's density of states is within 3% of the converged one. The phonons' own mesh wasn't refined. The phonons were calculated directly at none of the wavevectors that would double the primitive cell, so an instability there could be missed."]}, "run_times": {"this_property": ["r²SCAN single point, 2 runs (6 atoms): 6 s (72 k-points) and 12 s (640 k-points) on 4 vCPUs (Intel Xeon).", "r²SCAN relaxation, 2 runs (6 atoms): 19 s (288 k-points, 7 steps) and 32 s (640 k-points, 5 steps) on 4 vCPUs (Intel Xeon 6975P-C).", "r²SCAN DFPT electron–phonon coupling with its ground state, Boltzmann resistivity and Eliashberg equations (6 atoms, 405 k-points, 15-point q-mesh, 7,680-point fine k- and q-mesh): 14 min on 60 vCPUs (Intel Xeon).", "Together these used 14 vCPU-hours."]}}